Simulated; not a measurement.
{"formula": "HgBeTe2", "space_group": "I-42d", "property": "Seebeck coefficient against doping and temperature", "of": {"carriers": "electrons"}, "method": {"name": "Boltzmann equation at a constant relaxation time, on HSE06's bands with spin–orbit coupling, as our own script fitted them to its levels and r²SCAN's", "program": "The DFT code and BoltzTraP2 26.3.1"}, "notes": ["BoltzTraP2 interpolated the bands from 237 k-points that symmetry leaves distinct, and misses further points near the edges by about 1 meV.", "Each mass is that of one parabolic band with as many electrons and the same conductivity or Seebeck coefficient.", "The values without an axis are for grains of all orientations side by side.", "While one sign of carrier conducts, the coefficient depends on how the relaxation time changes with energy, and not on its length. The second set of values has scattering in proportion to the density of states, which in doped crystals missed measurements by more, nearly always falling short, and sometimes had the wrong sign.", "The highest power factor is sought among the dopings of 10¹⁷ to 10²¹ per cm³ that give the coefficient the carriers' own sign, and leave the Fermi level within 0.5 eV of the gap.", "Doping only moves the Fermi level in the static crystal's bands, which is crude at 10²¹ per cm³. Phonon drag and polarons are left out, and whether the crystal can be so doped or so heated isn't calculated.", "The remaining notes are on the crystal's structure and ground state.", "The gap in r²SCAN+rVV10 is typically 20 to 30% too narrow, by our tests.", "With spin–orbit coupling a gap in r²SCAN+rVV10 is usually too narrow, so it needn't be nearer the real one than the gap without."], "caution": "Some of these results are doubtful; see the notes after them.", "values": {"net_doping_per_cm3": [1e+18, 1e+19, 1e+20, 1e+21], "seebeck_coefficient_microvolt_per_K": {"300 K": [-468, -287, -137, -39], "600 K": [-601, -405, -221, -77], "900 K": [-664, -466, -274, -109]}, "seebeck_coefficient_with_scattering_by_density_of_states_microvolt_per_K": {"300 K": [-287, -124, -68, -15], "600 K": [-462, -272, -129, -35], "900 K": [-554, -359, -184, -54]}, "seebeck_coefficient_by_axis_microvolt_per_K": {"a": {"300 K": [-474, -291, -137, -40], "600 K": [-602, -406, -221, -77], "900 K": [-664, -467, -274, -109]}, "c": {"300 K": [-420, -252, -138, -34], "600 K": [-591, -397, -221, -75], "900 K": [-662, -464, -274, -108]}}, "conductivity_over_relaxation_time_1e18_per_ohm_m_s": {"300 K": [0.094, 0.9, 8.1, 66], "600 K": [0.079, 0.79, 7.6, 63], "900 K": [0.072, 0.72, 7.0, 59]}, "conductivity_over_relaxation_time_by_axis_1e18_per_ohm_m_s": {"a": {"300 K": [0.13, 1.2, 11, 91], "600 K": [0.11, 1.1, 10, 87], "900 K": [0.099, 0.99, 9.6, 81]}, "c": {"300 K": [0.029, 0.25, 1.9, 16], "600 K": [0.02, 0.2, 1.8, 15], "900 K": [0.018, 0.18, 1.7, 14]}}, "undoped_seebeck_coefficient_microvolt_per_K": {"900 K": -171}, "undoped_seebeck_coefficient_with_scattering_by_density_of_states_microvolt_per_K": {"900 K": 119}, "undoped_seebeck_coefficient_by_axis_microvolt_per_K": {"a": {"900 K": -343}, "c": {"900 K": 556}}, "undoped_conductivity_over_relaxation_time_1e18_per_ohm_m_s": {"900 K": 0.00035}, "undoped_conductivity_over_relaxation_time_by_axis_1e18_per_ohm_m_s": {"a": {"900 K": 0.00042}, "c": {"900 K": 0.0002}}, "undoped_carriers_of_each_sign_per_cm3": {"900 K": 2700000000000000.0}, "fermi_level_above_the_conduction_band_bottom_eV": {"300 K": [-0.05, 0.01, 0.1, 0.3], "600 K": [-0.19, -0.07, 0.06, 0.29], "900 K": [-0.36, -0.19, 0.0, 0.27]}, "conductivity_mass_in_electron_masses": {"300 K": [0.3, 0.31, 0.35, 0.43], "600 K": [0.35, 0.36, 0.37, 0.45], "900 K": [0.39, 0.39, 0.4, 0.48]}, "seebeck_mass_in_electron_masses": {"300 K": [0.82, 0.92, 1.2, 1.3], "600 K": [1.2, 1.2, 1.2, 1.3], "900 K": [1.2, 1.3, 1.3, 1.3]}, "highest_power_factor_over_relaxation_time_1e10_W_per_m_K2_s": {"300 K": 16, "600 K": 46, "900 K": 76}, "doping_at_that_power_factor_per_cm3": {"300 K": 2e+20, "600 K": 3e+20, "900 K": 5e+20}, "seebeck_coefficient_at_that_power_factor_microvolt_per_K": {"300 K": -100, "600 K": -136, "900 K": -150}, "gap_of_these_bands_eV": 1.61}, "structure": {"cell": {"a": 6.127, "c": 11.804}, "sites": [["Hg", "4a", 0, 0, 0], ["Be", "4b", 0, 0, 0.5], ["Te", "8d", 0.3021, 0.25, 0.125]], "relaxed_in": "r²SCAN+rVV10", "starting_structure": "a calculated one from the Alexandria database"}, "ground_state": {"method": "r²SCAN+rVV10", "program": "dft", "energy_above_hull_meV_per_atom": 13, "magnetic_order": "none"}, "notes_on_the_results": {"notes": ["The bands are r²SCAN's, corrected by a fit to HSE06's own levels at 41 k-points. Near the edges the fit misses a point that is left out of it by about 5 meV, on average.", "The bands have a gap of 1.61 eV, against a gap of 1.20 eV in r²SCAN with spin–orbit coupling.", "Within 0.3 eV of their bottom, the conduction bands have minima at Γ (one valley), at the zone-boundary point k = (0.5, 0.5, 0) (2 valleys, 0.04 eV higher), at Γ (one valley, 0.12 eV higher) and at the zone-boundary point k = (0.5, 0.5, 0) (2 valleys, 0.13 eV higher). Here k is in the reciprocal axes of the conventional cell. Valleys with a barrier of under 15 meV between them count as one.", "The undoped values hang on the gap, and the coefficient above all on the assumption that electrons and holes have the same relaxation time. At 900 K the two sets disagree even in its sign, so the bands alone don't settle it. At 900 K they hold only for a perfect crystal, since a real one's defects can outnumber so few carriers. At 900 K the coefficient can be tens of μV/K off, since the sums count no state over 18 kT from the Fermi level. At 300 and 600 K the gap is too wide for the sums to give them."], "on_the_method": {"known_error": "In our only tests with gaps over 1 eV in r²SCAN, on three oxides and TiCoSb, whose gaps reach 2.2 eV, it fell short of all 14 measured coefficients, typically by a third."}}, "run_times": {"this_property": ["r²SCAN single point, 2 runs (8 atoms): 9 s (75 k-points) and 15 s (200 k-points) on 4 vCPUs (AMD EPYC).", "r²SCAN single point with band energies, 2 runs (8 atoms, 75 k-points): 14 s (bands at 50 k-points) and 14 s (bands at 19 k-points) on 4 vCPUs (AMD EPYC).", "r²SCAN+SOC single point with band energies, 4 runs (8 atoms, 75 k-points): from 11 s (bands at 16 k-points) to 73 s (bands at 133 k-points) on 16 vCPUs (AMD EPYC), summing to 2.3 min.", "r²SCAN+SOC single point with band energies, 2 runs (8 atoms, 75 k-points): 26 s (bands at 4 k-points) and 28 s (bands at 5 k-points) on 4 vCPUs (AMD EPYC).", "Gaussian-process model of a hybrid's correction to the bands, 3 runs: 1 s each on 4 vCPUs (Intel Xeon), summing to 3 s.", "HSE06+SOC single point with band energies, 2 runs (8 atoms, 16 k-points, light settings): 3.1 min (bands at 16 k-points) and 4.0 min (bands at 20 k-points) on 16 vCPUs (AMD EPYC).", "BoltzTraP2, band interpolation and Boltzmann transport (8 atoms, 12 bands, 237 irreducible k-points): 9 s on 4 vCPUs (Intel Xeon).", "BoltzTraP2, band interpolation and search for valleys (8 atoms, 12 bands, 237 irreducible k-points): 9 s on 4 vCPUs (Intel Xeon).", "Together these used 2.7 vCPU-hours."]}}